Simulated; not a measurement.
{"formula": "NaFeAs", "space_group": "P4/nmm", "property": "effective masses", "method": {"name": "r²SCAN without spin–orbit coupling or phonons, as the bare bands' conductivity masses, averaged over each edge's carriers at 300 K", "program": "The DFT code and BoltzTraP2 26.3.1", "known_error": "We have no test on magnets, whose masses depend strongly on the functional."}, "notes": ["A carrier's mass is the harmonic mean over directions.", "The distance to the next band is the least at one k-point, among the states within 0.1 eV of the edge.", "The masses are averaged over magnetic domains.", "The moments are held in their order, which a real crystal may have lost at 300 K. Another order, even of nearly the same energy, can halve or double a heavy mass.", "The remaining notes are on the crystal's structure and ground state.", "In square sheets of Fe in tetrahedra, r²SCAN gives moments that are too large, and often a gap. Real crystals with such sheets are mostly metals, with smaller moments or, as in FeSe and LiFeAs, no magnetic order.", "r²SCAN can choose the wrong magnetic order, or give one to a crystal that really has none."], "caution": "Some of these results are doubtful; see the notes after them.", "values": {"electron_mass_mₑ": 2.1, "electron_masses_by_direction_mₑ": {"in the ab plane": 2.3, "along c": 1.8}, "electron_density_of_states_mass_mₑ": 2.8, "effective_density_of_conduction_states_at_300_K_per_cm3": 1.2e+20, "distance_to_the_next_conduction_band_of_its_spin_eV": 0.07, "hole_mass_mₑ": 0.9, "hole_masses_by_direction_mₑ": {"in the ab plane": 0.62, "along c": 13}, "hole_density_of_states_mass_mₑ": 2.0, "effective_density_of_valence_states_at_300_K_per_cm3": 7e+19, "distance_to_the_next_valence_band_of_its_spin_eV": 0.65}, "structure": {"origin_choice": 2, "cell": {"a": 4.044, "c": 6.919}, "sites": [["Na", "2c", 0.25, 0.25, 0.3514], ["Fe", "2a", 0.75, 0.25, 0], ["As", "2c", 0.25, 0.25, 0.7939]], "relaxed_in": "r²SCAN", "starting_structure": "a calculated one from the Materials Project"}, "ground_state": {"method": "r²SCAN", "program": "dft", "energy_above_hull_meV_per_atom": 0, "magnetic_order": "antiferromagnetic"}, "notes_on_the_results": {"notes": ["The gap of these bands, 0.46 eV, is well under HSE06's, 1.23, but HSE06 can overstate the gaps of such compounds, so either may be the nearer.", "The real crystal may be a metal, without these band edges.", "The magnetic cell is twice as large as the crystal's primitive cell. That folds the bands, so the next band can be the same one, brought from another wavevector.", "The remaining notes are on the crystal's structure and ground state.", "Learned potentials relaxed some other structures of this formula and put them higher, and DFT didn't calculate them, so one may still be lower.", "In its magnetic order, a distortion strains the crystal by up to 1.6%, which is averaged out in the structure that is given."]}, "run_times": {"this_property": ["r²SCAN single point with band energies, 7 runs (12 atoms, 200 k-points, spin-polarised): from 7 s (bands at 1 k-point) to 37 s (bands at 320 k-points) on 16 vCPUs (AMD EPYC), summing to 2.5 min.", "BoltzTraP2, band interpolation and Boltzmann transport (12 atoms, 10 bands, 673 irreducible k-points): 22 s on 4 vCPUs (Intel Xeon).", "Together these used 42 vCPU-minutes."]}}